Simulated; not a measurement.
{"formula": "LaTe", "space_group": "Fm-3m", "property": "relaxed structure and ground state", "method": {"name": "vdW-DF2", "program": "VASP 6.6.1", "in_general": "The crystal is relaxed with density functional theory in VASP, a plane-wave PAW code, using vdW-DF2, a nonlocal van der Waals functional, with spin. DFT starts from a learned potential's guess (PET-MAD or PET-OMat) where that lies near the starting structure, and from the starting structure too where the guess goes far. A few collinear magnetic orders are tried wherever a moment survives, and the relaxation keeps the starting symmetry unless such an order lowers it. All this is at 0 K, for perfectly ordered crystals, without zero-point energy, spin–orbit coupling or a Hubbard U. VASP gives the energies, forces and stresses, and our own optimiser moves the atoms and the cell, with the stress corrected for the finite cutoff."}, "structure": {"cell": {"a": 6.687}, "sites": [["La", "4a", 0, 0, 0], ["Te", "4b", 0.5, 0.5, 0.5]], "relaxed_in": "vdW-DF2", "starting_structure": "a measured one from the Crystallography Open Database", "before_relaxation": {"space_group": "Fm-3m", "cell": {"a": 6.436}, "sites": [["La", "4a", 0, 0, 0], ["Te", "4b", 0.5, 0.5, 0.5]]}}, "values": {"volume_Å3_per_atom": 37.37, "density_g_per_cm3": 5.92, "formation_energy_eV_per_atom": -1.561, "band_gap_eV": 0.0, "magnetic_order": "none"}, "measured": ["Measured at an unlisted temperature: a = 6.436 Å (Ramsey et al., Inorganic Chemistry 4, 1154, 1965; COD 4344351). The relaxed volume is 12.2% larger."], "notes_on_the_results": {"notes": ["Relaxed LaTe: space group Fm-3m, 2 atoms in the primitive cell, 37.37 Å³ per atom, 5.92 g/cm³", "Neighbours: La has 6 Te at 3.34 Å [LaTe₆ octahedron]. Te has 6 La at 3.34 Å.", "Formation energy: −1.561 eV per atom, from double hcp La (space group P6_3/mmc) and trigonal Te (space group P3_121).", "Magnetism: no moments. No lower state came from starting with parallel spins.", "Band gap (vdW-DF2): none, so it is a metal. The density of states at the Fermi level, averaged over about 0.1 eV, is 0.97 per eV per atom."]}, "run_times": {"this_calculation": ["VASP, vdW-DF2 single point, 3 runs (2 atoms, light settings): from 15 s (4×4×4 k-mesh, spin-polarised) to 25 s (8×8×8 k-mesh, spin-polarised) on 16 vCPUs (AMD EPYC), summing to 60 s.", "The learned potential PET-OMat, finite-difference Hessian to precondition DFT's relaxation, 2 runs (2 atoms): 15 to 19 s each on 4 vCPUs (AMD EPYC).", "VASP, vdW-DF2 relaxation, 2 runs (2 atoms, 3 steps): 41 s (9×9×9 k-mesh) and 83 s (11×11×11 k-mesh) on 16 vCPUs (AMD EPYC).", "VASP, vdW-DF2 single point with band energies (2 atoms, 9×9×9 k-mesh, bands at 68 k-points): 35 s on 16 vCPUs (AMD EPYC).", "Together these used 61 vCPU-minutes."]}}